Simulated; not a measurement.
{"formula": "C18H48GeSi4", "space_group": "R3", "property": "orbital make-up of the electronic states", "method": {"name": "r²SCAN+rVV10, with Löwdin's projections of the states", "program": "our DFT code", "known_error": "In our tests on 61 crystals, our DFT code and VASP agreed within 0.05 eV on a centre and 1 point on a share nine times in ten, but another choice of orbitals often changes a share by 10 to 60% of itself, and typically moves a centre by 0.1 eV, or by 0.3 for an early metal's d and 0.7 for a metal's p."}, "notes": ["Our DFT code projects the states on free atoms' orbitals, made orthogonal by Löwdin's method, and our own script averages over energy, so counts and shares are approximate.", "A shell's centre is the mean energy of the middle 80% of its filled states, over all its element's atoms, and its marks are the means around their 10% and 90% points. Its count includes its share of the bonds, so a formally empty shell has one too.", "The shares of the highest filled and the lowest empty state are means over any states that are degenerate with them. Those within 0.3 eV can differ, since a flatter band nearby can outweigh that state.", "The remaining notes are on the crystal's structure and ground state.", "In a crystal of molecules, the gap in r²SCAN+rVV10 was typically 35 to 45% narrower than by G₀W₀ in our tests."], "caution": "Some of these results are doubtful; see the notes after them.", "structure": {"cell": {"a": 14.235, "c": 10.662}, "sites": [["Ge", "3a", 0, 0, -0.0032], ["Si", "3a", 0, 0, 0.2219], ["Si", "9b", 0.1756, 0.1143, 0.908], ["C", "9b", 0.0038, 0.7493, 0.9772], ["C", "9b", 0.0775, 0.2247, 0.247], ["C", "9b", 0.121, 0.4028, 0.5939], ["C", "9b", 0.1372, 0.0224, 0.2763], ["C", "9b", 0.165, 0.0548, 0.4142], ["C", "9b", 0.1629, 0.1326, 0.7354], ["H", "9b", 0.0067, 0.1123, 0.4774], ["H", "9b", 0.0284, 0.2563, 0.8832], ["H", "9b", 0.0565, 0.8718, 0.718], ["H", "9b", 0.0324, 0.6932, 0.5933], ["H", "9b", 0.042, 0.4393, 0.94], ["H", "9b", 0.0358, 0.5746, 0.6342], ["H", "9b", 0.0871, 0.8514, 0.2989], ["H", "9b", 0.0983, 0.2332, 0.1476], ["H", "9b", 0.0788, 0.6819, 0.7431], ["H", "9b", 0.0939, 0.324, 0.5493], ["H", "9b", 0.0969, 0.3883, 0.6925], ["H", "9b", 0.1129, 0.0558, 0.6872], ["H", "9b", 0.1691, 0.1316, 0.4366], ["H", "9b", 0.1531, 0.4226, 0.1038], ["H", "9b", 0.1619, 0.7387, 0.3591], ["H", "9b", 0.1975, 0.0899, 0.2189]], "relaxed_in": "r²SCAN+rVV10", "starting_structure": "a measured one from the Crystallography Open Database"}, "values": {"filled_shells": {"Ge 4s": {"electrons_per_atom": 1.2, "centre_eV": -7.09, "lower_mark_eV": -8.5, "upper_mark_eV": -3.8}, "Ge 4p": {"electrons_per_atom": 3.1, "centre_eV": -0.86, "lower_mark_eV": -5.6, "upper_mark_eV": 0.0}, "Si 3p": {"electrons_per_atom": 2.1, "centre_eV": null, "lower_mark_eV": null, "upper_mark_eV": -0.1}, "C 2p": {"electrons_per_atom": 3.5, "centre_eV": -3.95, "lower_mark_eV": -6.6, "upper_mark_eV": -1.6}, "H 1s": {"electrons_per_atom": 0.7, "centre_eV": -4.98, "lower_mark_eV": -11.3, "upper_mark_eV": -2.3}}, "shares_within_0.3_eV_of_the_valence_band_top_percent": {"Ge 4p": 36, "Si 3p": 29, "C 2p": 23, "H 1s": 7, "the rest": 5}, "shares_within_0.3_eV_of_the_conduction_band_bottom_percent": {"H 1s": 40, "Si 3p": 7, "C 2p": 7, "Ge 4p": 2, "the rest": 43}, "shares_of_the_highest_filled_state_percent": {"Ge 4p": 35, "Si 3p": 27, "C 2p": 25, "H 1s": 8, "the rest": 4}, "shares_of_the_lowest_empty_state_percent": {"H 1s": 43, "C 2p": 7, "Si 3p": 4, "Ge 4p": 1, "the rest": 45}}, "ground_state": {"method": "r²SCAN+rVV10", "program": "our DFT code", "energy_above_hull_meV_per_atom": 61, "magnetic_order": "none"}, "notes_on_the_results": {"notes": ["Part of Si 3p lies far down, among the s bands, which pull its lower mark down to −11.2 eV, and can pull its centre too, which comes out at −3.23 eV, so neither is given as a value.", "Energies are from the valence-band top, and states are counted down to −12 eV, or −17 for Ge 4s, Ge 4p, Si 3p and C 2p. A shell may have gaps between its marks, so its centre is a mean and needn't be a level. Weight in a distant band can pull a mark far out, and the centre too.", "The rest of the states lies in shells that aren't named, such as most elements' outer s, or in no orbital, as between the atoms. At the conduction-band bottom it is so large that the named shells are a poor description.", "The remaining notes are on the crystal's structure and ground state.", "Its volume ends 8% smaller than in the measured structure from which it began. The calculation leaves out thermal and zero-point expansion."]}, "run_times": {"this_property": ["Our DFT code, r²SCAN+rVV10 single point with density of states (71 atoms, 3×3×3 k-mesh, 7×7×7 k-mesh for the density of states): 2.1 min on 16 vCPUs (Intel Xeon)."]}}